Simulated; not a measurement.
{"formula": "TaVO5", "space_group": "P4/n", "property": "elastic stiffness", "method": {"name": "r²SCAN, from the stresses under strains of about 1% with the atoms relaxed, at 0 K", "program": "dft", "known_error": "In our tests of r²SCAN on semiconductors and insulators without moments, the bulk modulus was typically 6% from the measured one (167 crystals), and the shear modulus 4%, mostly too high (57)."}, "notes": ["The constants are the independent ones, in Voigt's notation, with x along a and y in the plane of a and b.", "The first three moduli are a polycrystal's, as Hill's means of Reuss's and Voigt's bounds, and they give the sound speeds and the Debye temperature. The hydrostatic bulk modulus is a single crystal's, in the limit of zero pressure. The minimum conductivity is Cahill's estimate of what vibrations alone would carry in the same solid fully disordered, at high temperature, and isn't the crystal's.", "An elastically stable crystal can still have unstable vibrations.", "The values leave out spin–orbit coupling.", "The remaining notes are on the crystal's structure and ground state.", "In our tests on thirteen oxides of pentavalent V, the gap in r²SCAN was from 13% narrower than the measured one to 30% wider, and more often wider."], "structure": {"origin_choice": 2, "cell": {"a": 6.749, "c": 3.989}, "sites": [["Ta", "2c", 0.25, 0.25, 0.2886], ["V", "2a", 0.25, 0.75, 0], ["O", "2c", 0.25, 0.25, 0.7442], ["O", "8g", 0.0417, 0.719, 0.7636]], "relaxed_in": "r²SCAN", "starting_structure": "a calculated one from the Open Quantum Materials Database"}, "values": {"bulk_modulus_GPa": 52.6, "shear_modulus_GPa": 56.4, "young_modulus_GPa": 125, "poisson_ratio": 0.1, "elastically_stable": true, "elastic_constants_GPa": {"C11": 156, "C12": -37.7, "C13": 24.6, "C33": 149, "C44": 47.2, "C66": 49.9, "C16": -1.9}, "density_g_per_cm3": 5.7, "hydrostatic_bulk_modulus_GPa": 51.5, "bulk_modulus_bounds_GPa": [51.5, 53.7], "shear_modulus_bounds_GPa": [54.1, 58.8], "universal_anisotropy_index": 0.48, "bulk_over_shear_modulus": 0.93, "young_moduli_along_x_y_z_GPa": [140, 140, 139], "linear_compressibilities_along_x_y_z_per_TPa": [7.61, 7.61, 4.19], "longitudinal_sound_speed_km_per_s": 4.74, "transverse_sound_speed_km_per_s": 3.15, "mean_sound_speed_km_per_s": 3.44, "debye_temperature_K": 436, "minimum_lattice_thermal_conductivity_W_per_m_K": 1.1}, "ground_state": {"method": "r²SCAN", "program": "dft", "energy_above_hull_meV_per_atom": 26, "magnetic_order": "none"}, "notes_on_the_results": {"notes": ["The remaining notes are on the crystal's structure and ground state.", "The crystal lies 26 meV per atom above another structure of this formula, a measured one (COD 1001386) in space group Pnma."]}, "run_times": {"this_property": ["r²SCAN relaxation in a fixed cell for the elastic constants, 4 runs (14 atoms, 90 k-points): from 13 s (5 steps) to 17 s (6 steps) on 16 vCPUs (AMD EPYC), summing to 58 s.", "r²SCAN relaxation in a fixed cell for the elastic constants (14 atoms, 90 k-points, 1 step): 10 s on 4 vCPUs (AMD EPYC).", "Together these used 16 vCPU-minutes."]}}